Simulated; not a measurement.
{"formula": "Y8CoGa2", "space_group": "C2/m", "property": "orbital make-up of the electronic states", "method": {"name": "r²SCAN, with Löwdin's projections of the states", "program": "our DFT code", "known_error": "In our tests on 61 crystals, our DFT code and VASP agreed within 0.05 eV on a centre and 1 point on a share nine times in ten, but another choice of orbitals often changes a share by 10 to 60% of itself, and typically moves a centre by 0.1 eV, or by 0.3 for an early metal's d and 0.7 for a metal's p."}, "notes": ["Our DFT code projects the states on free atoms' orbitals, made orthogonal by Löwdin's method, and our own script averages over energy, so counts and shares are approximate.", "A shell's centre is the mean energy of the middle 80% of its filled states, over all its element's atoms, and its marks are the means around their 10% and 90% points. Its count includes its share of the bonds, so a formally empty shell has one too.", "Energies are from the Fermi level, and states are counted down to −12 eV, or −17 for Y 4d, Ga 4s and Ga 4p. A shell may have gaps between its marks, so its centre is a mean and needn't be a level. Weight in a distant band can pull a mark far out, and the centre too.", "Densities of states are of both spins, and are converged to about 5%, except beside narrow peaks and in dips. Those at the Fermi level are averaged over about 0.1 eV, so beside a steep edge they take in its tail.", "The rest of the states lies in shells that aren't named, such as most elements' outer s, or in no orbital, as between the atoms. Most metals' empty p shells aren't projected on, so their neighbours' counts and shares take in part of that weight.", "The d shell of Y is wide enough to take in part of the neighbours' states, so its weight in the filled states and at the Fermi level can be too high.", "The remaining notes are on the crystal's structure and ground state.", "r²SCAN puts the magnetic metals Cr, Fe and Co too low in energy beside many of their compounds, so one that has been made can seem unstable, most of all where that element is among its competing phases.", "r²SCAN can give a metal moments that are too large, or that the real one lacks, and can choose the wrong order."], "caution": "The crystal's structure or ground state is in some doubt; see the notes after the results.", "structure": {"cell": {"a": 18.437, "b": 4.967, "c": 6.608, "beta": 103.8}, "sites": [["Y", "4i", 0.0888, 0, 0.4531], ["Y", "4i", 0.1546, 0, 0.9774], ["Y", "4i", 0.2936, 0, 0.6795], ["Y", "4i", 0.4756, 0, 0.2105], ["Co", "2a", 0, 0, 0], ["Ga", "4i", 0.3138, 0, 0.2488]], "relaxed_in": "r²SCAN", "starting_structure": "a calculated one from the Alexandria database"}, "values": {"filled_shells": {"Y 4d": {"electrons_per_atom": 2.1, "centre_eV": -1.29, "lower_mark_eV": -3.5, "upper_mark_eV": -0.2}, "Co 3d": {"electrons_per_atom": 7.8, "centre_eV": -1.91, "lower_mark_eV": -2.9, "upper_mark_eV": -0.9}, "Ga 4s": {"electrons_per_atom": 1.2, "centre_eV": -6.33, "lower_mark_eV": -6.9, "upper_mark_eV": -4.6}, "Ga 4p": {"electrons_per_atom": 2.6, "centre_eV": -1.74, "lower_mark_eV": -3.0, "upper_mark_eV": -0.6}}, "states_at_the_fermi_level_per_eV_per_atom": 0.7, "mean_states_per_eV_per_atom_in_ranges_from_the_fermi_level": {"−1.5 to 0 eV": 1.07, "−0.3 to 0 eV": 0.84, "0 to 0.3 eV": 0.84, "0 to 1.5 eV": 1.02}, "shares_at_the_fermi_level_percent": {"Y 4d": 79, "Ga 4p": 6, "Co 3d": 3, "the rest": 11}, "states_at_the_fermi_level_per_eV_per_atom_of_its_element": {"Y 4d": 0.76, "Co 3d": 0.26, "Ga 4s": 0.013, "Ga 4p": 0.24}}, "ground_state": {"method": "r²SCAN", "program": "our DFT code", "energy_above_hull_meV_per_atom": 73, "magnetic_order": "antiferromagnetic", "kind_of_order_is_decided_in_this_method": false}, "notes_on_the_results": {"notes": ["Within 1.5 eV of the Fermi level the density of states, per eV and atom and averaged over about 0.1 eV, is highest (1.58) at −1.25 eV. It stays above half of that from −1.68 to −0.63 eV, which reaches beyond those 1.5 eV. Within 1.5 eV of the Fermi level it is lowest (0.70) at the Fermi level.", "The remaining notes are on the crystal's structure and ground state.", "The magnetic order is undecided, since the lowest states are too close to rank with confidence."]}, "run_times": {"this_property": ["Our DFT code, r²SCAN single point with density of states (22 atoms, 126 k-points, 520-point k-mesh for the density of states, spin-polarised): 8.2 min on 16 vCPUs (AMD EPYC)."]}}